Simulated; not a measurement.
{"formula": "Y13Co2", "space_group": "P-1", "property": "relaxed structure and formation energy", "method": {"name": "r²SCAN", "program": "dft", "known_error": "On alloys and other crystals with few anions or none in our tests, it missed measured formation enthalpies by 0.05 eV per atom and volumes by 1.5% on average. Its competing phases and elements may have used any of our builds. Put on one zero, their energies agreed within 0.13 meV per atom in nine of ten, but about one magnetic run in fifty ended in another state."}, "notes": ["A learned potential took the relaxation's first steps, and DFT finished it. No distortion of lower symmetry was looked for, except any that an order of spins or orbitals brings, so the crystal may be unstable against one.", "The hull is built from a list of measured and predicted phases of these elements, in the same method. Most of those were relaxed by a learned potential and then loosely by DFT, which in a few left the potential's cell as it was.", "In our tests the cohesive energies of 22 transition metals missed by 0.4 eV per atom on average, and a compound carries its elements' errors in proportion.", "The states at the Fermi level are averaged over about 0.1 eV.", "A label such as Y1 counts that element's sites, in the structure's order.", "The formation energy is relative to hcp Y (ferromagnetic in r²SCAN, unlike the real metal; the moments lower that metal by about 40 meV per Y atom) and ferromagnetic fcc Co (lower in r²SCAN than its usual form).", "Our list of phases has no other structure of this formula, so none was compared.", "r²SCAN puts the magnetic metals Cr, Fe and Co too low in energy beside many of their compounds, so one that has been made can seem unstable, most of all where that element is among its competing phases. In our tests, the formation energies of CoSb, Co₂P, Zr₂Co, HfCo₂, FeGe, FeSi and Cr₃Si lay about 0.1 to 0.2 eV per atom above measured ones, but those of Pt's alloys with Cr or Fe (CrPt₃, FePt, FePt₃ and Fe₃Pt) lay about as far below.", "r²SCAN can give a metal moments that are too large, or that the real one lacks, and can choose the wrong order."], "structure": {"cell": {"a": 6.374, "b": 8.176, "c": 9.793, "alpha": 65.13, "beta": 84.56, "gamma": 82.48}, "sites": [["Y", "1a", 0, 0, 0], ["Y", "2i", 0.0647, 0.8426, 0.6891], ["Y", "2i", 0.1629, 0.6832, 0.3878], ["Y", "2i", 0.2272, 0.5428, 0.071], ["Y", "2i", 0.3107, 0.387, 0.7742], ["Y", "2i", 0.3974, 0.2299, 0.4536], ["Y", "2i", 0.4577, 0.0801, 0.1526], ["Co", "2i", 0.1951, 0.119, 0.721]], "relaxed_in": "r²SCAN", "before_relaxation": {"source": "a calculated one from the Alexandria database", "space_group": "P-1", "cell": {"a": 6.343, "b": 8.161, "c": 9.72, "alpha": 65.2, "beta": 84.51, "gamma": 82.62}, "sites": [["Y", "1a", 0, 0, 0], ["Y", "2i", 0.0642, 0.8386, 0.6882], ["Y", "2i", 0.1648, 0.6825, 0.387], ["Y", "2i", 0.2253, 0.5461, 0.0702], ["Y", "2i", 0.3105, 0.3875, 0.7716], ["Y", "2i", 0.4002, 0.2309, 0.4495], ["Y", "2i", 0.4532, 0.0818, 0.1492], ["Co", "2i", 0.1965, 0.1163, 0.7195]]}}, "values": {"formation_energy_eV_per_atom": 0.026, "energy_above_hull_meV_per_atom": 57, "cohesive_energy_eV_per_atom": 4.17, "band_gap_eV": 0.0, "states_at_fermi_level_per_eV_per_atom": 1.02, "unenhanced_sommerfeld_coefficient_mJ_per_K2_per_mol_of_atoms": 2.41, "density_g_per_cm3": 4.61, "volume_Å3_per_atom": 30.57, "magnetic_order": "antiferromagnetic", "kind_of_order_is_decided_in_this_method": true, "net_moment_μB_per_formula_unit": 0.0, "dimensions_of_bonding": 3, "is_polar": false, "nearest_neighbours_Å": {"Y–Co": 2.64, "Y–Y": 3.57}, "neighbours": {"Y1": "2 Co at 2.72 Å (180° apart) and 12 Y at 3.62 to 3.74 Å", "Y2, Y3, Y5, Y6 and Y7": "1 Co at 2.64 to 2.66 Å and 12 Y at 3.57 to 3.86 Å", "Y4": "12 Y at 3.60 to 3.71 Å [cuboctahedron]", "Co": "6 Y at 2.64 to 2.72 Å [octahedron, angles 87 to 94°]"}, "lowest_mixture_of_other_formulas": [{"formula": "Y", "share_of_atoms": 0.733}, {"formula": "YCo", "space_group": "R-3m", "share_of_atoms": 0.267, "formation_energy_eV_per_atom": -0.116, "structure_is_from": "the Materials Project"}], "energy_above_that_mixture_meV_per_atom": 57}, "notes_on_the_results": {"notes": ["The relaxed crystal is itself among the listed phases, one from Alexandria."]}, "run_times": {"relaxation_and_ground_state": ["The learned potential PET-OMat, first guess at the structure, which DFT may not use (15 atoms): 7 s on 4 vCPUs (Intel Xeon).", "r²SCAN single point, 42 runs: from 16 s (15 atoms, 112 k-points, light settings) to 11 min (30 atoms, 60 k-points, spin-polarised, light settings) on 16 vCPUs (AMD EPYC), summing to 2.0 h.", "r²SCAN relaxation, 4 runs (spin-polarised): from 88 s (15 atoms, 96 k-points, 5 steps) to 4.0 min (30 atoms, 48 k-points, 4 steps) on 16 vCPUs (AMD EPYC), summing to 13 min.", "r²SCAN single point (30 atoms, 56 k-points, spin-polarised, light settings): 17 min on 16 vCPUs (AMD EPYC).", "r²SCAN single point with band energies (30 atoms, 120 k-points, bands at 175 k-points, spin-polarised): 8.3 min on 16 vCPUs (AMD EPYC).", "Together these used 43 vCPU-hours."]}}